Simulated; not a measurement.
{"guest": "F", "face": "NiSi(010)", "about": "F on the face and between the atoms under it. That bears on whether it gathers at the face of a growing film of NiSi, or is buried in it. The face was cut from the crystal with a = 5.16, b = 3.36, c = 5.60 Å, with Ni and Si outermost.", "coverage": "3 F atoms in the cell, or 5.2 on each nm². One goes under the face while the others stay on their sites.", "method": "Plane-wave PAW DFT in VASP 6.6.1, with its usual datasets at 450 eV. rev-vdW-DF2 made the structures, from the proposals of the learned potential PET-MAD. RPBE, BEEF-vdW and r²SCAN+rVV10 are single points on those, with all lengths scaled to each one's own lattice. The face is an ideal one, in a small cell with no other defect, and energies are electronic unless they say otherwise. The slab is Ni28Si28, 10.0 Å thick with its lowest 16 atoms held, in a cell of 0.58 nm² by 23.6 Å. Its k-mesh is 3×3 for structures and 5×5 for energies, which are extrapolated from a Gaussian smearing of 0.2 eV, and have a dipole correction. The slab's runs have no spin, and each state was tested for a magnet from one start in rev-vdW-DF2. Against rev-vdW-DF2's, lengths are +1.0% in RPBE, +0.5% in BEEF-vdW, -0.8% in r²SCAN+rVV10. A depth is measured from the surface that a ball of radius 4 Å traces as it rolls over the film's nuclei. An atom is on the face where that is negative, shallow down to 2.15 Å, and deep from there to 4.3 Å.", "search": "PET-MAD relaxed 64 layers on the lone atom's sites, and DFT 1 of them. The layer is the lowest whose atoms all stay apart and on the face. The atom that goes under is PET-MAD's most weakly bound, among those whose removal moves no other by over 0.9 Å, if there are any. PET-MAD relaxed 480 starts of that atom, on the face and under it, and found 60 minima that leave the other atoms on their sites. DFT relaxed the lowest few of each zone, and also started in up to three shallow holes where PET-MAD has no minimum. A zone's state is the lowest that ended there. Any structure in which whole planes of the film had slid was set aside, even if lower, since these values are for the unfaulted film. PET-MAD then tried 96 bands between near minima, and 48 pushes of the atom. A top is the highest saddle that DFT converged on the lowest route that was found between two states, and was followed down on both sides. A route may begin at any site on the face whose depth is less than −0.8 Å, since moves along the face are taken to be easier. A lower state or route may exist, and a hop this near the face needn't have the bulk's barrier. Last, as a test, each buried state with a film atom over 0.6 Å off its clean site was shaken at random, by about 0.08 Å an atom, and relaxed again. One such shake can miss an unstable state.", "known_errors": ["Our check against measurements, mostly quoted ones, had only lone atoms in pure metals, with no halogen and only two on a lattice site. It added the interstitials' zero-point energies. For the deepest H's energy against the enthalpy of solution in the bulk, in 14 cases (H), rev-vdW-DF2 was off by a mean 0.11 eV (24% of their mean size), and by 21% in the changes between them, which met our mark. The first figure is 42% in RPBE, 52% in BEEF-vdW and 23% in r²SCAN+rVV10. For the face's state against the deepest, beside the enthalpy of segregation, in 15 cases (C, S, Si and H), rev-vdW-DF2 was off by a mean 0.29 eV (23% of their mean size), and by 56% in the changes between them, which missed our mark. The first figure is 25% in RPBE, 25% in BEEF-vdW and 30% in r²SCAN+rVV10. Those on a lattice site were off by 0.70 eV (50%) and 0.75 eV (79%), against measurements that we had marked beforehand as weak.", "For the barriers against measured ones, most of which are of diffusion in the bulk and were set beside the inner hop's, in 15 cases (C, H, N and O), rev-vdW-DF2 was off by a mean 0.24 eV (18% of their mean size), and by 34% in the changes between them, which missed our mark. The first figure is 17% in RPBE, 19% in BEEF-vdW and 19% in r²SCAN+rVV10.", "In random samples, the differences between a case's states and tops moved by a mean 0.01 eV (1% of their mean size) and at most 0.10 eV, in 174 cases, with two more k-points each way in rev-vdW-DF2. Lone atoms' formation energies then moved by a mean 0.01 eV (1% of their mean size) and at most 0.14 eV, in 171 cases. The Bader charges' grid wasn't tested.", "Our DFT code, a second code with its own datasets, differed on the energies between states and tops by a mean 0.02 eV (1% of their mean size) and at most 0.14 eV, in 122 cases, and in r²SCAN+rVV10 by a mean 0.02 eV (1% of their mean size) and at most 0.15 eV, in 122 cases. It didn't repeat the formation energies.", "On lattice sites, a larger slab moved those differences in rev-vdW-DF2 by a mean 0.11 eV (13% of their mean size) and at most 0.53 eV, in 18 cases, and the formation energies by a mean 0.09 eV (5% of their mean size) and at most 0.59 eV, in 20 cases.", "Between the atoms, a larger slab moved those differences in rev-vdW-DF2 by a mean 0.08 eV (4% of their mean size) and at most 0.37 eV, in 9 cases, and the formation energies by a mean 0.05 eV (4% of their mean size) and at most 0.20 eV, in 9 cases.", "With three times the starts, on the same potential, 1 of 119 states and 1 of 15 tops were new or over 0.05 eV lower."], "states": {"on the face": {"mean_formation_energy_eV": {"from": "HF less ½ H2, in the gas", "rev-vdW-DF2": -1.59, "RPBE": -1.39, "BEEF-vdW": -1.59, "r²SCAN+rVV10": -1.77, "range": "0.38 eV, 24% of their mean size", "signs": "agree"}, "in_rev-vdW-DF2": {"depth_Å": -1.63, "height_over_the_clean_face's_outermost_atoms_Å": 1.54, "nearest_neighbours_Å": {"Si": [1.63]}, "nearest_other_guest_Å": 2.82, "bader_charge_e": -0.84, "largest_move_of_a_film_atom_Å": 0.16, "strain_energy_of_the_film_without_its_guests_on_the_structures_mesh_eV": 0.24, "wavenumbers_cm-1": "76 141 613", "it_and_its_neighbours_Å": "F 0.00 0.00 1.54; Si -0.48 0.42 0.04; F 2.39 1.49 1.54; F -3.28 -3.57 1.49"}}, "shallow": {"energy_over_that_on_the_face_eV": {"rev-vdW-DF2": 3.76, "RPBE": 3.92, "BEEF-vdW": 3.81, "r²SCAN+rVV10": 4.0, "range": "0.24 eV, 6% of their mean size", "signs": "agree"}, "in_rev-vdW-DF2": {"depth_Å": 1.2, "height_over_the_clean_face's_outermost_atoms_Å": -1.61, "nearest_neighbours_Å": {"Si": [1.69]}, "nearest_other_guest_Å": 4.48, "bader_charge_e": -0.91, "largest_move_of_a_film_atom_Å": 1.45, "strain_energy_of_the_film_without_its_guests_on_the_structures_mesh_eV": 2.0, "wavenumbers_cm-1": "155 177 528", "it_and_its_neighbours_Å": "F 0.00 0.00 -1.61; Si -0.41 0.91 -0.25; F -2.95 0.18 1.75; F -1.43 2.71 1.76"}}, "deep": {"energy_over_that_on_the_face_eV": {"rev-vdW-DF2": 4.13, "RPBE": 4.29, "BEEF-vdW": 4.23, "r²SCAN+rVV10": 4.44, "range": "0.31 eV, 7% of their mean size", "signs": "agree"}, "in_rev-vdW-DF2": {"depth_Å": 2.33, "height_over_the_clean_face's_outermost_atoms_Å": -2.13, "nearest_neighbours_Å": {"Si": [1.69], "Ni": [2.06]}, "nearest_other_guest_Å": 4.37, "bader_charge_e": -0.9, "largest_move_of_a_film_atom_Å": 1.06, "strain_energy_of_the_film_without_its_guests_on_the_structures_mesh_eV": 3.2, "wavenumbers_cm-1": "192 280 507", "it_and_its_neighbours_Å": "F 0.00 0.00 -2.13; Si 0.61 -0.47 -3.63; Ni 0.69 1.40 -0.78; F -0.40 0.08 2.22; F 1.51 3.29 1.82"}}}, "barriers": {"rates": "By transition-state theory for one atom, at kT/h over the highest in free energy of the top and the two states, with no tunnelling or count of equivalent paths. Only that atom vibrates, harmonically and as in rev-vdW-DF2, with modes under 50 cm⁻¹ raised to that. At a top it has the two modes across its own motion.", "°C": [200, 300, 400], "from the face to the shallow state": {"route": "PET-MAD's route has 4 saddles, of which DFT tried the highest 2.", "inward": {"barrier_eV": {"rev-vdW-DF2": 3.85, "RPBE": 4.02, "BEEF-vdW": 3.92, "r²SCAN+rVV10": 4.13, "range": "0.28 eV, 7% of their mean size"}, "rev-vdW-DF2_zero_point_change_to_the_top_eV": -0.01, "rev-vdW-DF2_prefactor_at_300_°C_per_s": "2.3e+12", "log10_rate_constant_per_s": {"rev-vdW-DF2": [-28.5, -21.4, -16.3], "RPBE": [-30.4, -22.9, -17.6], "BEEF-vdW": [-29.2, -21.9, -16.8], "r²SCAN+rVV10": [-31.5, -23.8, -18.4], "range": [3.0, 2.4, 2.1]}}, "outward": {"no_single_barrier_or_rate": "On PET-MAD the route passes a minimum 1.8 eV under this state, at a depth of -1.6 Å, from which it has to climb 0.8 eV. If it is that deep, it would hold the atom, and the top's height wouldn't give the time that this way takes.", "top_over_this_state_eV": {"rev-vdW-DF2": 0.09, "RPBE": 0.11, "BEEF-vdW": 0.11, "r²SCAN+rVV10": 0.13, "range": "0.04 eV, 36% of their mean size"}}, "top_in_rev-vdW-DF2": {"depth_Å": 1.57, "height_over_the_clean_face's_outermost_atoms_Å": -1.75, "nearest_neighbours_Å": {"Si": [1.7]}, "nearest_other_guest_Å": 4.51, "bader_charge_e": -0.91, "largest_move_of_a_film_atom_Å": 1.57, "strain_energy_of_the_film_without_its_guests_on_the_structures_mesh_eV": 2.31, "wavenumbers_cm-1": "149 453", "it_and_its_neighbours_Å": "F 0.00 0.00 -1.75; Si -0.16 0.30 -0.08; F -2.82 -0.04 1.79; F -1.31 2.56 1.73"}, "minima_on_its_two_sides_in_rev-vdW-DF2": {"outer": {"is": "with one of the film's atoms moved by over 1.5 Å", "depth_Å": 1.4, "eV_against_the_top_on_the_structures_mesh": -0.28}, "inner": {"is": "shallow", "depth_Å": 1.19, "eV_against_the_top_on_the_structures_mesh": -0.13}}}, "from the shallow state to the deep state": {"route": "PET-MAD's route has 4 saddles, of which DFT tried the highest 2. DFT tried the tops of 2 routes.", "inward": {"barrier_eV": {"rev-vdW-DF2": 1.28, "RPBE": 1.16, "BEEF-vdW": 1.27, "r²SCAN+rVV10": 1.29, "range": "0.13 eV, 10% of their mean size"}, "rev-vdW-DF2_zero_point_change_to_the_top_eV": -0.01, "rev-vdW-DF2_prefactor_at_300_°C_per_s": "3.4e+12", "log10_rate_constant_per_s": {"rev-vdW-DF2": [-1.0, 1.4, 3.0], "RPBE": [0.3, 2.5, 4.0], "BEEF-vdW": [-0.9, 1.4, 3.1], "r²SCAN+rVV10": [-1.1, 1.3, 3.0], "range": [1.4, 1.2, 1.0]}}, "outward": {"barrier_eV": {"rev-vdW-DF2": 0.9, "RPBE": 0.78, "BEEF-vdW": 0.84, "r²SCAN+rVV10": 0.85, "range": "0.12 eV, 14% of their mean size"}, "rev-vdW-DF2_zero_point_change_to_the_top_eV": -0.02, "rev-vdW-DF2_prefactor_at_300_°C_per_s": "5.6e+12", "log10_rate_constant_per_s": {"rev-vdW-DF2": [3.3, 4.9, 6.1], "RPBE": [4.6, 6.0, 7.1], "BEEF-vdW": [3.9, 5.5, 6.6], "r²SCAN+rVV10": [3.8, 5.4, 6.5], "range": [1.3, 1.1, 1.0]}}, "top_in_rev-vdW-DF2": {"depth_Å": 2.06, "height_over_the_clean_face's_outermost_atoms_Å": -2.2, "nearest_neighbours_Å": {"Si": [1.68], "Ni": [2.09]}, "nearest_other_guest_Å": 4.32, "bader_charge_e": -0.92, "largest_move_of_a_film_atom_Å": 1.55, "strain_energy_of_the_film_without_its_guests_on_the_structures_mesh_eV": 3.51, "wavenumbers_cm-1": "214 499", "it_and_its_neighbours_Å": "F 0.00 0.00 -2.20; Si -0.39 -0.68 -3.69; Ni -0.90 1.52 -1.08; F -1.39 -0.07 1.89; F 0.22 2.81 1.88"}, "minima_on_its_two_sides_in_rev-vdW-DF2": {"outer": {"is": "shallow", "depth_Å": 1.77, "eV_against_the_top_on_the_structures_mesh": -1.14}, "inner": {"is": "deep", "depth_Å": 2.33, "eV_against_the_top_on_the_structures_mesh": -0.92}}}}, "doubts": ["Some of these results are doubtful; see the notes after them."], "notes_on_the_results": {"doubts": ["The shallow state has one of the film's atoms 1.5 Å off its site, so its energy includes that rearrangement.", "The shallow state isn't the lowest that was found. A structure with one of the film's atoms moved by over 1.5 Å lies 0.15 eV lower, in rev-vdW-DF2 on the structures' mesh, and such structures weren't sought for themselves.", "The top before the shallow state is mainly a motion of other atoms than the one that goes in, so its prefactors are rough.", "The top before the deep state has a whole plane of the film shifted sideways by 0.3 Å, so its energy may depend on the slab's size."]}, "run_times": ["rev-vdW-DF2 single points on a crystal at several volumes in VASP (8 atoms): 1,259 s on 16 vCPUs (AMD EPYC).", "RPBE single points on a crystal at several volumes in VASP (8 atoms): 200 s on 16 vCPUs (AMD EPYC).", "BEEF-vdW single points on a crystal at several volumes in VASP (8 atoms): 592 s on 16 vCPUs (AMD EPYC).", "r²SCAN+rVV10 single points on a crystal at several volumes in VASP (8 atoms): 719 s on 16 vCPUs (AMD EPYC).", "a search with the learned potential PET-MAD, 12 runs (56 to 59 atoms): 15 to 7,359 s each on 16 vCPUs (AMD EPYC, Intel Xeon).", "rev-vdW-DF2 relaxation of a slab in VASP, with the learned potential PET-MAD choosing the steps, 22 runs (56 to 59 atoms): 333 to 1,852 s each on 16 vCPUs (AMD EPYC, Intel Xeon).", "rev-vdW-DF2 single point on a slab in VASP, with Bader's charges by critic2, 13 runs (56 to 59 atoms): 396 to 1,552 s each on 16 vCPUs (AMD EPYC, Intel Xeon).", "RPBE, BEEF-vdW and r²SCAN+rVV10 single points on a slab in VASP, 10 runs (56 to 59 atoms): 1,847 to 3,190 s each on 16 vCPUs (AMD EPYC, Intel Xeon).", "rev-vdW-DF2 test for spin in VASP (56 atoms): 1,442 s on 16 vCPUs (AMD EPYC).", "rev-vdW-DF2 test for spin, force constants of a guest, and single point without it in VASP, 10 runs (59 atoms): 1,228 to 1,855 s each on 16 vCPUs (AMD EPYC).", "rev-vdW-DF2 search for a saddle in VASP, with the learned potential PET-MAD choosing the steps, 12 runs (59 atoms): 757 to 1,671 s each on 16 vCPUs (AMD EPYC, Intel Xeon).", "rev-vdW-DF2 band between two minima in VASP, with the learned potential PET-MAD choosing the steps (59 atoms): 2,122 s on 32 vCPUs (AMD EPYC).", "rev-vdW-DF2 relaxations from a saddle's two sides in VASP, with the learned potential PET-MAD choosing the steps, 3 runs (59 atoms): 1,292 to 3,106 s each on 16 vCPUs (AMD EPYC).", "rev-vdW-DF2 relaxation of a molecule, and its single points in four functionals, in VASP, 2 runs (2 atoms): 132 to 278 s each on 16 vCPUs (AMD EPYC, Intel Xeon)."]}